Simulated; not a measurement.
{"formula": "NbTe5", "space_group": "Cmcm", "property": "orbital make-up of the electronic states", "method": {"name": "r²SCAN+rVV10, with Löwdin's projections of the states", "program": "our DFT code", "known_error": "In our tests on 61 crystals, our DFT code and VASP agreed within 0.05 eV on a centre and 1 point on a share nine times in ten, but another choice of orbitals often changes a share by 10 to 60% of itself, and typically moves a centre by 0.1 eV, or by 0.3 for an early metal's d and 0.7 for a metal's p."}, "notes": ["Our DFT code projects the states on free atoms' orbitals, made orthogonal by Löwdin's method, and our own script averages over energy, so counts and shares are approximate.", "A shell's centre is the mean energy of the middle 80% of its filled states, over all its element's atoms, and its marks are the means around their 10% and 90% points. Its count includes its share of the bonds, so a formally empty shell has one too.", "Energies are from the Fermi level, and states are counted down to −17 eV. A shell may have gaps between its marks, so its centre is a mean and needn't be a level. Weight in a distant band can pull a mark far out, and the centre too.", "Densities of states are of both spins, and are converged to about 5%, except beside narrow peaks and in dips. Those at the Fermi level are averaged over about 0.1 eV, so beside a steep edge they take in its tail.", "The rest of the states lies in shells that aren't named, such as most elements' outer s, or in no orbital, as between the atoms. Most metals' empty p shells aren't projected on, so their neighbours' counts and shares take in part of that weight.", "These states are calculated without spin–orbit coupling, which would split Te 5p."], "caution": "The crystal's structure or ground state is in some doubt; see the notes after the results.", "structure": {"cell": {"a": 3.86, "b": 14.528, "c": 13.798}, "sites": [["Nb", "4c", 0, 0.1969, 0.25], ["Te", "4c", 0, 0.8435, 0.25], ["Te", "8f", 0, 0.2949, 0.0678], ["Te", "8f", 0, 0.421, 0.6522]], "relaxed_in": "r²SCAN+rVV10", "starting_structure": "a calculated one from the Open Quantum Materials Database"}, "values": {"filled_shells": {"Nb 4d": {"electrons_per_atom": 4.3, "centre_eV": -2.92, "lower_mark_eV": -7.7, "upper_mark_eV": -0.7}, "Te 5s": {"electrons_per_atom": 1.9, "centre_eV": -11.76, "lower_mark_eV": -13.6, "upper_mark_eV": -7.4}, "Te 5p": {"electrons_per_atom": 4.1, "centre_eV": -3.5, "lower_mark_eV": -6.3, "upper_mark_eV": -1.4}}, "states_at_the_fermi_level_per_eV_per_atom": 0.4, "mean_states_per_eV_per_atom_in_ranges_from_the_fermi_level": {"−1.5 to 0 eV": 0.31, "−0.3 to 0 eV": 0.49, "0 to 0.3 eV": 0.33, "0 to 1.5 eV": 0.63}, "shares_at_the_fermi_level_percent": {"Te 5p": 59, "Nb 4d": 35, "Te 5s": 2, "the rest": 4}, "states_at_the_fermi_level_per_eV_per_atom_of_its_element": {"Nb 4d": 0.82, "Te 5s": 0.011, "Te 5p": 0.28}}, "ground_state": {"method": "r²SCAN+rVV10", "program": "our DFT code", "energy_above_hull_meV_per_atom": 62, "magnetic_order": "antiferromagnetic"}, "notes_on_the_results": {"notes": ["Within 1.5 eV of the Fermi level the density of states, per eV and atom and averaged over about 0.1 eV, is highest (0.92) at +1.15 eV. Within 1.5 eV of the Fermi level it is lowest (0.17) at −0.50 eV.", "The remaining notes are on the crystal's structure and ground state.", "Only some starts reach its moments, and DFT often gives such a metal moments that the real one lacks, so this one's may not be real."]}, "run_times": {"this_property": ["Our DFT code, r²SCAN+rVV10 single point with density of states (24 atoms, 75 k-points, 405-point k-mesh for the density of states, spin-polarised): 3.3 min on 16 vCPUs (AMD EPYC)."]}}